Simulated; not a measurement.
{"series": "Ions by the loss of NMe2 from MO(NMe2), in the gas", "what_changes": "the central atom, M", "about": "These values are gathered from the members' own records, and the series may have further members that aren't given here. A pair of members is compared in the methods that have both. The methods disagree on it if two put it in opposite orders, each by more than any stated margin, and it's otherwise too close to tell if one is within that margin. Signs are counted likewise. A percentage is null where the mean size is within the margin. Agreement between methods doesn't show that they're right.", "quantities": [{"quantity": "the threshold at 0 K of dissociative attachment, with the electron on what is lost, in eV", "methods_and_checks": ["A threshold is the least energy that an electron has to bring for the parts at rest, with no barrier or resonance calculated, and a negative one means that the step gives out energy. Single points in PySCF, in a triple-zeta basis with diffuse functions (quadruple zeta for CCSD(T)), on ωB97X-D3(BJ) structures, with a shared spin–orbit shift and, unless the value is vertical, zero-point energy. A member may never have been made. Each ion has the lowest form that any start reached. Other isomers weren't searched for, and may lie lower. Thresholds of attachment aren't checked against measurements."], "members": [{"member": "e⁻ + MoO(NMe2) → MoO + NMe2⁻", "ωB97M-V": 3.1, "PBE0-D3(BJ)": 3.12, "r²SCAN-D4": 3.1, "B2GP-PLYP-D3(BJ)": 3.31, "CCSD(T)": 3.22}, {"member": "e⁻ + WO(NMe2) → WO + NMe2⁻", "note": "The methods disagree on the spin of WO: the singlet is lower in r²SCAN-D4, by up to 0.03 eV. The relaxed WO is taken as the triplet in every method.", "ωB97M-V": 2.96, "PBE0-D3(BJ)": 3.31, "r²SCAN-D4": 3.47, "B2GP-PLYP-D3(BJ)": 3.13, "CCSD(T)": 2.93}, {"member": "e⁻ + ReO(NMe2) → ReO + NMe2⁻", "note": "The methods disagree on the spin of ReO: the doublet is lower in r²SCAN-D4, by up to 0.04 eV. The relaxed ReO is taken as the quartet in every method. The methods disagree on the spin of ReO: the sextet is lower in PBE0-D3(BJ) and r²SCAN-D4, by up to 0.15 eV. The relaxed ReO is taken as the quartet in every method. Its own record has more doubts.", "ωB97M-V": 3.4, "PBE0-D3(BJ)": 3.55, "r²SCAN-D4": 3.62, "B2GP-PLYP-D3(BJ)": 3.65, "CCSD(T)": 3.38}], "agreement": {"margin": 0.05, "all methods": {"on_each_member's_sign": {"agree": 3, "disagree": 0}, "on_each_pair's_order": {"agree": 2, "disagree": 1}}, "PBE0-D3(BJ) against ωB97M-V": {"on_each_member's_sign": {"agree": 3, "disagree": 0}, "on_each_pair's_order": {"agree": 2, "disagree": 1}, "mean_difference": 0.173, "mean_absolute_difference_as_percent_of_the_mean_size": 5.5, "mean_absolute_difference_in_changes_between_members_as_percent_of_their_mean_size": 75.0}, "r²SCAN-D4 against ωB97M-V": {"on_each_member's_sign": {"agree": 3, "disagree": 0}, "on_each_pair's_order": {"agree": 2, "disagree": 1}, "mean_difference": 0.243, "mean_absolute_difference_as_percent_of_the_mean_size": 7.7, "mean_absolute_difference_in_changes_between_members_as_percent_of_their_mean_size": 115.9}, "B2GP-PLYP-D3(BJ) against ωB97M-V": {"on_each_member's_sign": {"agree": 3, "disagree": 0}, "on_each_pair's_order": {"agree": 3, "disagree": 0}, "mean_difference": 0.21, "mean_absolute_difference_as_percent_of_the_mean_size": 6.7, "mean_absolute_difference_in_changes_between_members_as_percent_of_their_mean_size": 18.2}, "CCSD(T) against ωB97M-V": {"on_each_member's_sign": {"agree": 3, "disagree": 0}, "on_each_pair's_order": {"agree": 3, "disagree": 0}, "mean_difference": 0.0233, "mean_absolute_difference_as_percent_of_the_mean_size": 1.8, "mean_absolute_difference_in_changes_between_members_as_percent_of_their_mean_size": 34.1}}}, {"quantity": "the threshold at 0 K of dissociative ionisation, in eV", "methods_and_checks": ["A threshold is the least energy that an electron has to bring for the parts at rest, with no barrier or resonance calculated, and a negative one means that the step gives out energy. Single points in PySCF, in a triple-zeta basis with diffuse functions (quadruple zeta for CCSD(T)), on ωB97X-D3(BJ) structures, with a shared spin–orbit shift and, unless the value is vertical, zero-point energy. A member may never have been made. Each ion has the lowest form that any start reached. Other isomers weren't searched for, and may lie lower. The check that follows covers only the members that are marked as within it. On 16 measured thresholds of dissociative ionisation (of halomethanes, three hydrides and three carbonyls), ωB97M-V is off by a mean of 0.25 eV (2.1%), which passes the limit of 3% that was set beforehand, as do its trends."], "members": [{"member": "e⁻ + MoO(NMe2) → MoO⁺ + NMe2 + 2 e⁻", "note": "The methods disagree on the spin of MoO⁺: the doublet is lower in ωB97M-V, by up to 0.10 eV. The relaxed MoO⁺ is taken as the quartet in every method.", "ωB97M-V": 11.1, "PBE0-D3(BJ)": 11.15, "r²SCAN-D4": 11.18, "B2GP-PLYP-D3(BJ)": 11.17, "CCSD(T)": 11.15}, {"member": "e⁻ + WO(NMe2) → WO⁺ + NMe2 + 2 e⁻", "ωB97M-V": 11.49, "PBE0-D3(BJ)": 11.45, "r²SCAN-D4": 11.45, "B2GP-PLYP-D3(BJ)": 11.48, "CCSD(T)": 11.41}, {"member": "e⁻ + ReO(NMe2) → ReO⁺ + NMe2 + 2 e⁻", "note": "The methods disagree on the spin of ReO⁺: the triplet is lower in B2GP-PLYP-D3(BJ), by up to 0.37 eV. The relaxed ReO⁺ is taken as the quintet in every method. The methods disagree on the spin of ReO⁺: the singlet is lower in B2GP-PLYP-D3(BJ), by up to 0.14 eV. The relaxed ReO⁺ is taken as the quintet in every method.", "ωB97M-V": 12.5, "PBE0-D3(BJ)": 12.28, "r²SCAN-D4": 12.34, "B2GP-PLYP-D3(BJ)": 12.87, "CCSD(T)": 12.38}], "agreement": {"margin": 0.05, "all methods": {"on_each_member's_sign": {"agree": 3, "disagree": 0}, "on_each_pair's_order": {"agree": 3, "disagree": 0}}, "PBE0-D3(BJ) against ωB97M-V": {"on_each_member's_sign": {"agree": 3, "disagree": 0}, "on_each_pair's_order": {"agree": 3, "disagree": 0}, "mean_difference": -0.07, "mean_absolute_difference_as_percent_of_the_mean_size": 0.9, "mean_absolute_difference_in_changes_between_members_as_percent_of_their_mean_size": 19.3}, "r²SCAN-D4 against ωB97M-V": {"on_each_member's_sign": {"agree": 3, "disagree": 0}, "on_each_pair's_order": {"agree": 3, "disagree": 0}, "mean_difference": -0.04, "mean_absolute_difference_as_percent_of_the_mean_size": 0.8, "mean_absolute_difference_in_changes_between_members_as_percent_of_their_mean_size": 17.1}, "B2GP-PLYP-D3(BJ) against ωB97M-V": {"on_each_member's_sign": {"agree": 3, "disagree": 0}, "on_each_pair's_order": {"agree": 3, "disagree": 0}, "mean_difference": 0.143, "mean_absolute_difference_as_percent_of_the_mean_size": 1.3, "mean_absolute_difference_in_changes_between_members_as_percent_of_their_mean_size": 27.1}, "CCSD(T) against ωB97M-V": {"on_each_member's_sign": {"agree": 3, "disagree": 0}, "on_each_pair's_order": {"agree": 3, "disagree": 0}, "mean_difference": -0.05, "mean_absolute_difference_as_percent_of_the_mean_size": 0.7, "mean_absolute_difference_in_changes_between_members_as_percent_of_their_mean_size": 12.1}}}, {"quantity": "the threshold at 0 K of dissociative attachment, with the electron on what remains, in eV", "methods_and_checks": ["A threshold is the least energy that an electron has to bring for the parts at rest, with no barrier or resonance calculated, and a negative one means that the step gives out energy. Single points in PySCF, in a triple-zeta basis with diffuse functions (quadruple zeta for CCSD(T)), on ωB97X-D3(BJ) structures, with a shared spin–orbit shift and, unless the value is vertical, zero-point energy. A member may never have been made. Each ion has the lowest form that any start reached. Other isomers weren't searched for, and may lie lower. Thresholds of attachment aren't checked against measurements."], "members": [{"member": "e⁻ + MoO(NMe2) → MoO⁻ + NMe2", "note": "The methods disagree on the spin of MoO⁻: the sextet is lower in PBE0-D3(BJ) and r²SCAN-D4, by up to 0.23 eV. The relaxed MoO⁻ is taken as the quartet in every method.", "ωB97M-V": 2.38, "PBE0-D3(BJ)": 2.6, "r²SCAN-D4": 2.62, "B2GP-PLYP-D3(BJ)": 2.72, "CCSD(T)": 2.5}, {"member": "e⁻ + WO(NMe2) → WO⁻ + NMe2", "ωB97M-V": 2.44, "PBE0-D3(BJ)": 2.65, "r²SCAN-D4": 2.7, "B2GP-PLYP-D3(BJ)": 2.76, "CCSD(T)": 2.51}, {"member": "e⁻ + ReO(NMe2) → ReO⁻ + NMe2", "ωB97M-V": 2.27, "PBE0-D3(BJ)": 2.38, "r²SCAN-D4": 2.5, "B2GP-PLYP-D3(BJ)": 2.63, "CCSD(T)": 2.36}], "agreement": {"margin": 0.05, "all methods": {"on_each_member's_sign": {"agree": 3, "disagree": 0}, "on_each_pair's_order": {"agree": 2, "disagree": 0, "too_close_to_tell": 1}}, "PBE0-D3(BJ) against ωB97M-V": {"on_each_member's_sign": {"agree": 3, "disagree": 0}, "on_each_pair's_order": {"agree": 2, "disagree": 0, "too_close_to_tell": 1}, "mean_difference": 0.18, "mean_absolute_difference_as_percent_of_the_mean_size": 7.6, "mean_absolute_difference_in_changes_between_members_as_percent_of_their_mean_size": 64.7}, "r²SCAN-D4 against ωB97M-V": {"on_each_member's_sign": {"agree": 3, "disagree": 0}, "on_each_pair's_order": {"agree": 3, "disagree": 0}, "mean_difference": 0.243, "mean_absolute_difference_as_percent_of_the_mean_size": 10.3, "mean_absolute_difference_in_changes_between_members_as_percent_of_their_mean_size": 17.6}, "B2GP-PLYP-D3(BJ) against ωB97M-V": {"on_each_member's_sign": {"agree": 3, "disagree": 0}, "on_each_pair's_order": {"agree": 2, "disagree": 0, "too_close_to_tell": 1}, "mean_difference": 0.34, "mean_absolute_difference_as_percent_of_the_mean_size": 14.4, "mean_absolute_difference_in_changes_between_members_as_percent_of_their_mean_size": 23.5}, "CCSD(T) against ωB97M-V": {"on_each_member's_sign": {"agree": 3, "disagree": 0}, "on_each_pair's_order": {"agree": 2, "disagree": 0, "too_close_to_tell": 1}, "mean_difference": 0.0933, "mean_absolute_difference_as_percent_of_the_mean_size": 3.9, "mean_absolute_difference_in_changes_between_members_as_percent_of_their_mean_size": 29.4}}}]}